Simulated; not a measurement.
{"material": "ZrO2 with Ni on 3.12% of the cation sites and compensating vacancies on 1.56% of the O sites, stress-free", "wanted": "its permittivity, stiffness and piezoelectric constants", "series": ["ZrO2 with 1 X on cation sites and 1 anion vacancy, in a cell of 32 formula units, stress-free: the element X changes", "Fluorite oxides with 1 Ni on cation sites and 1 anion vacancy, in a cell of 32 formula units, stress-free: the host changes", "ZrO2 with n Ni on cation sites and n anion vacancies, in a cell of 32 formula units, stress-free: the number n changes"], "method": "Plane-wave PAW DFT in our DFT code, at 0 K, in a neutral periodic cell of 32 formula units, Zr31NiO63, with a smooth cutoff centred at 570 eV (510 in HSE06). Structures were searched with the learned potential PET-MAD, and relaxed on the forces of r²SCAN+rVV10. The cations are in one fixed quasi-random arrangement. Vacancies and guest anions are on the lowest sites that a search of each stress-free phase found. The search for the tetragonal phase leans against forms in which Hf and Zr lose their eighth bond, so such a form can lie lower. The cell's edges are relaxed and its angles held, but for the monoclinic one. The moments of Ni start high and parallel, and there is no Hubbard U. Values in r²SCAN, PBEsol, LDA and HSE06 are each relaxed again in that functional, on its own lattice. Gaps are between the last filled and the first empty level on four k-points that include Γ, after a search for lower electronic states. Optical permittivities and Born charges are by perturbation theory, on k-points that our DFT code refines. The ions' harmonic response, the stiffness and the Berry phases are by finite differences on the k-point (¼, ¼, ¼), and in HSE06 on those four points.", "definitions": "Permittivities are relative and at fixed strain, stiffnesses are at fixed field, and piezoelectric constants are the proper ones. All are those of one domain, with no part from moving walls, hopping defects or a change of phase. Axes 1, 2 and 3 are x, y and z, which lie along or near each cell's a, b and c. In the polar phase a is the long axis, and c points along the polarisation as counted from the fluorite structure. The tetragonal phase has a cell like the fluorite's, and its fourfold axis is that of its largest shift, which is usually a. d33f is along c, with the plane across it clamped. A mean is a third of the trace. The effective polar frequency is that at which one vibration with all the Born charges' strength would give the ions' part of the permittivity. The shifts are means along axis 3, for a field or a strain along it, and linearity is tested only there. Coordinations are Hoppe's effective ones.", "known_errors": ["Mean errors of r²SCAN+rVV10 against measurements at room temperature, with marks that were set beforehand: monoclinic and polar fluorites' static permittivity, 17% on 4 values (mark 25%); bulk yttria-stabilised zirconia's static permittivity, 21% on 4 values (mark 20%) and 44% on 1 change with doping, which misses; doped tetragonal and cubic films' static permittivity, 41% on 6 values (mark 25%), which misses; yttria-stabilised zirconia's optical permittivity, 9% on 1 value (mark 10%).", "For HfO2 and its alloys alone, the sizes were off by these amounts: static permittivity −31 to +145% (8 values).", "For ZrO2 and its alloys alone, the sizes were off by these amounts: static permittivity −11 to +27% (6 values); optical permittivity +9% (1 value).", "Laboratories differ by up to about half on these permittivities. Stiffnesses, piezoelectric constants, strained films and uncompensated vacancies weren't checked against measurements.", "Against denser k-meshes, in one or two doped cells, the semilocal permittivities, stiffnesses and e33 moved by 0.2% at most, and the shears' e by under 2%, but the one k-point splits tetragonal HfO2's two equal principal values by up to 6%.", "In 16 polar cells VASP, along our DFT code's patterns of shifts, differed on average by 2.9% in the ions' part of ε33, 3.7% in e33 and 0.6% in C33.", "In 3 doped hafnias, the standard deviation between two or three quasi-random arrangements was 0 to 2% in the monoclinic phase's mean static permittivity, 1 to 5% in the polar one's, 18 to 39% in the tetragonal one's and 7 to 43% in e33.", "In 5 doped zirconias, the standard deviation between two or three quasi-random arrangements was 0 to 1% in the monoclinic phase's mean static permittivity, 1 to 10% in the polar one's, 2 to 7% in the tetragonal one's and 3 to 32% in e33."], "phases": {"polar orthorhombic (Pca2₁)": {"mean_static_permittivity": {"r²SCAN+rVV10": 24.5, "r²SCAN": 25.3, "PBEsol": 25.8, "LDA": 24.2, "HSE06": 24.4}, "static_permittivity_11_22_33": {"r²SCAN+rVV10": [21.0, 26.0, 26.6], "r²SCAN": [21.4, 27.1, 27.5], "PBEsol": [22.3, 27.9, 27.3], "LDA": [20.9, 25.9, 25.6], "HSE06": [20.6, 25.9, 26.5]}, "mean_optical_permittivity": {"r²SCAN+rVV10": 5.03, "r²SCAN": 5.0, "PBEsol": 5.52, "LDA": 5.52, "HSE06": 4.64}, "e33_C_per_m2": {"r²SCAN+rVV10": -1.47, "r²SCAN": -1.3, "PBEsol": -1.36, "LDA": -1.57, "HSE06": -1.23}, "e31_C_per_m2": {"r²SCAN+rVV10": -1.47, "r²SCAN": -1.72, "PBEsol": -1.35, "LDA": -0.99, "HSE06": -1.8}, "e32_C_per_m2": {"r²SCAN+rVV10": -1.76, "r²SCAN": -1.75, "PBEsol": -1.62, "LDA": -1.55, "HSE06": -1.66}, "e15_C_per_m2": {"r²SCAN+rVV10": -0.23, "r²SCAN": -0.27, "PBEsol": -0.22, "LDA": -0.14, "HSE06": -0.29}, "e24_C_per_m2": {"r²SCAN+rVV10": 0.7, "r²SCAN": 0.7, "PBEsol": 0.74, "LDA": 0.75, "HSE06": 0.62}, "d33_pm_per_V": {"r²SCAN+rVV10": -2.3, "r²SCAN": -1.5, "PBEsol": -2.1, "LDA": -3.1, "HSE06": -1.3}, "d31_pm_per_V": {"r²SCAN+rVV10": -2.2, "r²SCAN": -3.6, "PBEsol": -2.0, "LDA": -0.4, "HSE06": -4.1}, "d32_pm_per_V": {"r²SCAN+rVV10": -3.1, "r²SCAN": -3.0, "PBEsol": -3.0, "LDA": -2.9, "HSE06": -2.5}, "d15_pm_per_V": {"r²SCAN+rVV10": -2.8, "r²SCAN": -3.6, "PBEsol": -2.8, "LDA": -1.6, "HSE06": -3.9}, "d24_pm_per_V": {"r²SCAN+rVV10": 8.5, "r²SCAN": 8.8, "PBEsol": 9.8, "LDA": 9.4, "HSE06": 7.4}, "d33f_pm_per_V": {"r²SCAN+rVV10": -3.98, "r²SCAN": -3.49, "PBEsol": -3.81, "LDA": -4.26, "HSE06": -3.16}, "C11_C22_C33_GPa": {"r²SCAN+rVV10": [354, 372, 370], "r²SCAN": [334, 371, 373], "PBEsol": [344, 360, 357], "LDA": [378, 378, 368], "HSE06": [331, 387, 388]}, "C23_C13_C12_GPa": {"r²SCAN+rVV10": [125, 109, 139], "r²SCAN": [125, 101, 129], "PBEsol": [125, 111, 139], "LDA": [132, 127, 158], "HSE06": [129, 98, 127]}, "C44_C55_C66_GPa": {"r²SCAN+rVV10": [82, 81, 114], "r²SCAN": [80, 76, 109], "PBEsol": [76, 77, 109], "LDA": [80, 85, 117], "HSE06": [83, 74, 110]}, "Hill_bulk_and_shear_moduli_GPa": {"r²SCAN+rVV10": [204, 102], "r²SCAN": [198, 99], "PBEsol": [201, 96], "LDA": [217, 102], "HSE06": [201, 101]}, "gap_eV": {"r²SCAN+rVV10": 2.64, "r²SCAN": 2.66, "PBEsol": 1.2, "LDA": 0.86, "HSE06": 4.55}, "lattice_constants_A": {"r²SCAN+rVV10": [5.267, 5.057, 5.094], "r²SCAN": [5.283, 5.069, 5.107], "PBEsol": [5.253, 5.047, 5.081], "LDA": [5.208, 5.012, 5.041], "HSE06": [5.266, 5.055, 5.094]}, "what_explains_them_in_r²SCAN+rVV10": {"volume_per_cation_site_A3": 33.92, "density_g_per_cm3": 5.958, "by_element": {"Ni": {"coordination": 4.8, "bond_A": 2.037, "bader_charge_e": 1.28, "mean_born_charge_e": 2.14, "shift_against_O_pm_per_MV_per_cm": 0.61, "shift_against_O_pm_per_percent_of_strain": -1.57}, "Zr": {"coordination": 6.6, "bond_A": 2.142, "bader_charge_e": 2.69, "mean_born_charge_e": 5.35, "shift_against_O_pm_per_MV_per_cm": 0.91, "shift_against_O_pm_per_percent_of_strain": -1.11}, "O": {"coordination": 3.4, "bond_A": 2.139, "bader_charge_e": -1.34, "mean_born_charge_e": -2.67}}, "largest_shear_stress_that_the_held_shape_leaves_GPa": 0.5, "anions'_mean_polar_shift_A": 0.269, "moment_muB": 2.0, "vacancies'_and_guest_anions'_sites": [{"what": "anion vacancy", "bonded_sites": ["Ni", "Zr", "Zr"], "nearest_dopant_A": 2.0}], "effective_polar_frequency_per_cm": 306, "ions'_part_of_the_permittivity_33": {"linear": 21.7, "between fields of ±1 MV/cm": 21.7}, "with_the_ions_clamped": {"e33_C_per_m2": 0.62, "C33_GPa": 416}, "ions'_part_of_e33_C_per_m2": {"linear": -2.09, "between strains of ±0.5%": -2.09}}}, "tetragonal (P4₂/nmc)": {"mean_static_permittivity": {"r²SCAN+rVV10": 46.2, "r²SCAN": 52.8, "PBEsol": 51.0, "LDA": 38.5, "HSE06": 49.5}, "static_permittivity's_principal_values": {"r²SCAN+rVV10": [19.2, 58.4, 61.1], "r²SCAN": [19.0, 67.9, 71.5], "PBEsol": [20.6, 62.8, 69.6], "LDA": [21.5, 46.8, 47.1], "HSE06": [19.2, 63.4, 65.8]}, "mean_optical_permittivity": {"r²SCAN+rVV10": 5.1, "r²SCAN": 5.07, "PBEsol": 5.62, "LDA": 5.65, "HSE06": 4.71}, "Hill_bulk_and_shear_moduli_GPa": {"r²SCAN+rVV10": [185, 67]}, "gap_eV": {"r²SCAN+rVV10": 3.02, "r²SCAN": 2.98, "PBEsol": 1.4, "LDA": 1.21, "HSE06": 4.97}, "lattice_constants_A": {"r²SCAN+rVV10": [5.183, 5.078, 5.078], "r²SCAN": [5.209, 5.089, 5.089], "PBEsol": [5.161, 5.065, 5.065], "LDA": [5.092, 5.026, 5.026], "HSE06": [5.187, 5.073, 5.073]}, "share_of_Hf_and_Zr_with_eight_bonds_of_those_that_vacancies_allow": {"r²SCAN+rVV10": 1.0, "r²SCAN": 1.0, "PBEsol": 1.0, "LDA": 1.0, "HSE06": 1.0}, "what_explains_them_in_r²SCAN+rVV10": {"volume_per_cation_site_A3": 33.41, "density_g_per_cm3": 6.05, "by_element": {"Ni": {"coordination": 4.8, "bond_A": 2.066, "bader_charge_e": 1.3, "mean_born_charge_e": 2.22, "shift_against_O_pm_per_MV_per_cm": 2.54}, "Zr": {"coordination": 6.7, "bond_A": 2.154, "bader_charge_e": 2.69, "mean_born_charge_e": 5.42, "shift_against_O_pm_per_MV_per_cm": 2.16}, "O": {"coordination": 3.4, "bond_A": 2.151, "bader_charge_e": -1.35, "mean_born_charge_e": -2.7}}, "largest_shear_stress_that_the_held_shape_leaves_GPa": 0.2, "anions'_mean_tetragonal_shift_along_a_b_c_A": [0.25, 0.02, 0.02], "moment_muB": 2.0, "vacancies'_and_guest_anions'_sites": [{"what": "anion vacancy", "bonded_sites": ["Ni", "Zr", "Zr", "Zr"], "nearest_dopant_A": 2.1}], "effective_polar_frequency_per_cm": 213, "ions'_part_of_the_permittivity_33": {"linear": 54.6, "between fields of ±1 MV/cm": 54.2}}}, "monoclinic (P2₁/c)": {"mean_static_permittivity": {"r²SCAN+rVV10": 19.4, "r²SCAN": 19.8, "PBEsol": 20.3, "LDA": 19.3, "HSE06": 19.0}, "static_permittivity's_principal_values": {"r²SCAN+rVV10": [16.2, 20.3, 21.7], "r²SCAN": [16.6, 20.7, 22.0], "PBEsol": [17.0, 21.2, 22.7], "LDA": [16.1, 20.0, 21.6], "HSE06": [16.3, 19.7, 21.0]}, "mean_optical_permittivity": {"r²SCAN+rVV10": 4.86, "r²SCAN": 4.82, "PBEsol": 5.31, "LDA": 5.31, "HSE06": 4.48}, "Hill_bulk_and_shear_moduli_GPa": {"r²SCAN+rVV10": [182, 88]}, "gap_eV": {"r²SCAN+rVV10": 2.6, "r²SCAN": 2.64, "PBEsol": 1.04, "LDA": 0.71, "HSE06": 4.57}, "lattice_constants_A": {"r²SCAN+rVV10": [5.308, 5.137, 5.209], "r²SCAN": [5.338, 5.157, 5.208], "PBEsol": [5.307, 5.133, 5.193], "LDA": [5.257, 5.092, 5.16], "HSE06": [5.326, 5.152, 5.184]}, "what_explains_them_in_r²SCAN+rVV10": {"angles_deg": [90.0, 90.0, 99.2], "volume_per_cation_site_A3": 35.05, "density_g_per_cm3": 5.765, "by_element": {"Ni": {"coordination": 4.9, "bond_A": 2.056, "bader_charge_e": 1.31, "mean_born_charge_e": 2.26, "shift_against_O_pm_per_MV_per_cm": 0.74}, "Zr": {"coordination": 6.6, "bond_A": 2.138, "bader_charge_e": 2.68, "mean_born_charge_e": 5.27, "shift_against_O_pm_per_MV_per_cm": 0.57}, "O": {"coordination": 3.4, "bond_A": 2.138, "bader_charge_e": -1.34, "mean_born_charge_e": -2.63}}, "largest_shear_stress_that_the_held_shape_leaves_GPa": 0.3, "moment_muB": 2.0, "vacancies'_and_guest_anions'_sites": [{"what": "anion vacancy", "bonded_sites": ["Ni", "Zr", "Zr"], "nearest_dopant_A": 2.0}], "effective_polar_frequency_per_cm": 348, "ions'_part_of_the_permittivity_33": {"linear": 15.4, "between fields of ±1 MV/cm": 15.4}}}}, "changes": {"from": "ZrO2, stress-free", "the polar phase's mean static permittivity": {"r²SCAN+rVV10": -0.5, "r²SCAN": -0.5, "PBEsol": -0.6, "LDA": -0.3, "HSE06": -0.4, "methods_agree_on_the_sign": "yes"}, "the polar phase's e33, in C/m²": {"r²SCAN+rVV10": 0.19, "r²SCAN": 0.18, "PBEsol": 0.2, "LDA": 0.21, "HSE06": 0.18, "methods_agree_on_the_sign": "yes"}, "the polar phase's d33 with its plane clamped, in pm/V": {"r²SCAN+rVV10": 0.45, "r²SCAN": 0.41, "PBEsol": 0.48, "LDA": 0.5, "HSE06": 0.4, "methods_agree_on_the_sign": "yes"}, "the tetragonal phase's mean static permittivity": {"r²SCAN+rVV10": -2.5, "r²SCAN": -4.0, "PBEsol": -0.5, "LDA": -1.7, "HSE06": -2.8, "methods_agree_on_the_sign": "yes"}, "the monoclinic phase's mean static permittivity": {"r²SCAN+rVV10": -0.4, "r²SCAN": -0.3, "PBEsol": -0.3, "LDA": -0.2, "HSE06": -0.2, "methods_agree_on_the_sign": "too close to tell"}}, "r²SCAN+rVV10_structure_of_the_polar_phase": {"cell_A": [[10.535, 0.0, 0.0], [0.0, 10.115, 0.0], [0.0, 0.0, 10.187]], "fractional_positions": {"Ni": "0.9567 0.9781 0.9722", "Zr": "0.9842 0.9913 0.5032; 0.0142 0.7610 0.7552; 0.0159 0.7613 0.2487; 0.9859 0.4870 0.9995; 0.9844 0.4963 0.5036; 0.0153 0.2573 0.7486; 0.0111 0.2649 0.2665; 0.7647 0.9918 0.7483; 0.7727 0.9910 0.2448; 0.7361 0.7578 0.0024; 0.7353 0.7599 0.4998; 0.7662 0.4907 0.7521; 0.7663 0.4933 0.2497; 0.7375 0.2541 0.0019; 0.7336 0.2577 0.5001; 0.4846 0.9898 0.0012; 0.4836 0.9902 0.5014; 0.5154 0.7583 0.7503; 0.5165 0.7602 0.2525; 0.4902 0.4944 0.9998; 0.4847 0.4922 0.4988; 0.5175 0.2585 0.7490; 0.5175 0.2573 0.2506; 0.2608 0.9892 0.7565; 0.2638 0.9890 0.2536; 0.2323 0.7602 0.0032; 0.2333 0.7591 0.5027; 0.2648 0.4962 0.7481; 0.2653 0.4927 0.2466; 0.2525 0.2616 0.9893; 0.2371 0.2578 0.4998", "O": "0.8586 0.8499 0.8674; 0.8835 0.8543 0.6225; 0.8669 0.8579 0.3736; 0.8827 0.8468 0.1227; 0.9343 0.5874 0.8225; 0.8162 0.5912 0.5721; 0.9330 0.5910 0.3226; 0.8164 0.5847 0.0680; 0.8681 0.3511 0.8759; 0.8840 0.3567 0.6252; 0.8660 0.3577 0.3778; 0.8894 0.3525 0.1277; 0.9342 0.0869 0.8043; 0.8140 0.0889 0.5660; 0.9362 0.0911 0.3213; 0.8325 0.0927 0.0686; 0.6128 0.8935 0.8756; 0.6331 0.8935 0.6246; 0.6166 0.8947 0.3752; 0.6359 0.8952 0.1246; 0.6817 0.6572 0.8210; 0.5662 0.6605 0.5685; 0.6836 0.6593 0.3203; 0.5679 0.6601 0.0732; 0.6181 0.3925 0.8746; 0.6346 0.3940 0.6246; 0.6159 0.3934 0.3746; 0.6385 0.3916 0.1246; 0.6820 0.1577 0.8220; 0.5666 0.1587 0.5711; 0.6865 0.1600 0.3167; 0.5681 0.1567 0.0714; 0.3638 0.8570 0.8771; 0.3823 0.8570 0.6278; 0.3666 0.8546 0.3773; 0.3880 0.8573 0.1261; 0.4335 0.5923 0.8208; 0.3179 0.5914 0.5707; 0.4325 0.5893 0.3177; 0.3164 0.5862 0.0685; 0.3712 0.3607 0.8699; 0.3855 0.3562 0.6224; 0.3643 0.3567 0.3712; 0.3914 0.3567 0.1208; 0.4275 0.0965 0.8276; 0.3153 0.0909 0.5747; 0.4329 0.0914 0.3233; 0.3060 0.0904 0.0726; 0.1104 0.8915 0.8833; 0.1322 0.8951 0.6297; 0.1159 0.8933 0.3806; 0.1433 0.8817 0.1360; 0.1825 0.6609 0.8213; 0.0679 0.6600 0.5752; 0.1843 0.6564 0.3255; 0.0723 0.6450 0.0790; 0.1206 0.3942 0.8752; 0.1360 0.3934 0.6244; 0.1156 0.3977 0.3758; 0.1346 0.3583 0.1226; 0.1786 0.1579 0.8282; 0.0662 0.1628 0.5659; 0.1797 0.1587 0.3183"}}, "run_times": ["one phase's search with PET-MAD, and its r²SCAN+rVV10 relaxations in our DFT code, 6 runs (95 atoms): 804 to 2,715 s each on 4 vCPUs (AMD EPYC).", "r²SCAN+rVV10 relaxations and responses to fields and strains, for 3 phases, in our DFT code (95 atoms): 10,824 s on 16 vCPUs (AMD EPYC).", "the phases relaxed again in r²SCAN, in our DFT code, with steps from PET-MAD (95 atoms): 318 s on 8 vCPUs (AMD EPYC).", "r²SCAN relaxations and responses to fields and strains, for 3 phases, in our DFT code (95 atoms): 5,749 s on 16 vCPUs (AMD EPYC).", "the phases relaxed again in PBEsol, in our DFT code, with steps from PET-MAD (95 atoms): 378 s on 8 vCPUs (AMD EPYC).", "PBEsol relaxations and responses to fields and strains, for 3 phases, in our DFT code (95 atoms): 2,364 s on 16 vCPUs (AMD EPYC).", "the phases relaxed again in LDA, in our DFT code, with steps from PET-MAD (95 atoms): 407 s on 8 vCPUs (AMD EPYC).", "LDA relaxations and responses to fields and strains, for 3 phases, in our DFT code (95 atoms): 2,165 s on 16 vCPUs (AMD EPYC).", "HSE06 relaxations and responses to fields and strains, for 3 phases, in our DFT code (95 atoms): 991 s on one H200."]}